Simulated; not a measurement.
{"formula": "Cs2Te2", "space_group": "Pbam", "property": "surface energy and band edges", "of": {"face": "(1 0 0)", "termination": "Cs, with Te at 1.20 Å beneath it as cut"}, "method": {"name": "r²SCAN+rVV10 on a slab, with HSE06 for the band edges that are marked so", "program": "our DFT code", "known_error": "In our tests on ten faces, ionisation energies were on average 0.4 eV off in HSE06 and 0.8 in r²SCAN, and up to 1.1 and 1.7 too low (MgO), and seven faces' affinities 0.3 and 0.4 eV off on average, and up to 0.9 and 1.2; the surface energy is untested."}, "notes": ["The cut isn't flat, but goes round some atoms.", "The cut breaks 20.8 Cs–Te (3.95 to 4.09 Å) bonds per nm², besides 6.9 Cs–Cs (3.76 to 3.99 Å) contacts, for the two new faces together.", "The slab is bare and stoichiometric. A learned potential (PET-OMat) chose its cut and starting positions, from which r²SCAN+rVV10 relaxed it, with its middle held. A reconstruction may have been missed.", "The values leave out spin–orbit coupling.", "The remaining notes are on the crystal's structure and ground state.", "The gap in r²SCAN+rVV10 is typically 20 to 30% too narrow, by our tests."], "caution": "The crystal's structure or ground state is in some doubt; see the notes after the results.", "values": {"surface_energy_J_per_m2": 0.32, "ionisation_energy_eV": 2.32, "electron_affinity_eV": 1.01, "ionisation_energy_hse06_eV": 2.59, "electron_affinity_hse06_eV": 0.76, "gap_at_face_eV": 1.31, "tensile_surface_stress_averaged_over_directions_N_per_m": -0.3, "outer_atoms_move_out_from_slab_middle_A": {"Cs": -0.05}}, "structure": {"cell": {"a": 6.075, "b": 11.538, "c": 4.993}, "sites": [["Cs", "4g", 0.1645, 0.1379, 0], ["Te", "4h", 0.1374, 0.4024, 0.5]], "relaxed_in": "r²SCAN+rVV10", "starting_structure": "a calculated one from the Materials Project", "slab": {"atoms": 32, "thickness_A": 24.3, "surface_cell": {"a": 4.99, "b": 11.54, "gamma": 90.0}}}, "ground_state": {"method": "r²SCAN+rVV10", "program": "our DFT code", "energy_above_hull_meV_per_atom": 0, "magnetic_order": "none"}, "notes_on_the_results": {"notes": ["The remaining notes are on the crystal's structure and ground state.", "Only estimates put some other structures of this formula higher, so one may still be lower. They rest on stored DFT results in our DFT code's r²SCAN and VASP's r²SCAN, shifted by a fit to the scale of our DFT code's r²SCAN+rVV10. Only the shift depends on structures that a learned potential relaxed."]}, "run_times": {"this_property": ["The learned potential PET-OMat, first guess at the structure, which DFT may not use (8 atoms): 9 s on 4 vCPUs (AMD EPYC).", "The learned potential PET-OMat, screening and relaxations of candidate slabs, 3 runs (at most 128 atoms): from 42 s (1 face) to 4.2 min (13 faces) on 16 vCPUs (AMD EPYC), summing to 5.9 min.", "Our DFT code, r²SCAN+rVV10 relaxation in a fixed cell (8 atoms, 12 k-points, cell with vacuum, 4 steps): 22 s on 4 vCPUs (AMD EPYC).", "Our DFT code, r²SCAN+rVV10 relaxation in a fixed cell, 5 runs (cell with vacuum): from 12 s (16 atoms, 12 k-points, 2 steps) to 39 s (32 atoms, 8 k-points, 6 steps) on 16 vCPUs (AMD EPYC), summing to 2.5 min.", "Our DFT code, r²SCAN+rVV10 single point, 8 runs: from 10 s (8 atoms, 40 k-points) to 38 s (24 atoms, 6 k-points, cell with vacuum) on 4 vCPUs (AMD EPYC), summing to 2.9 min.", "Our DFT code, r²SCAN+rVV10 single point, 4 runs (10 k-points, cell with vacuum): from 19 s (24 atoms) to 30 s (32 atoms) on 16 vCPUs (AMD EPYC), summing to 99 s.", "Our DFT code, r²SCAN+rVV10 single point with band energies, 3 runs (cell with vacuum): from 35 s (16 atoms, 20 k-points, bands at 22 k-points) to 61 s (32 atoms, 10 k-points, bands at 18 k-points) on 16 vCPUs (AMD EPYC), summing to 2.3 min.", "Our DFT code, r²SCAN+rVV10 single point with band energies, 2 runs (8 atoms, bands at 1 k-point): 8 s (30 k-points) and 12 s (64 k-points) on 4 vCPUs (AMD EPYC).", "Our DFT code, HSE06 single point with band energies (8 atoms, 64 k-points, bands at 3 k-points): 46 s on 32 vCPUs (AMD EPYC).", "Our DFT code, HSE06 single point, 3 runs (cell with vacuum): from 13 s (8 atoms, 6 k-points) to 69 s (24 atoms, 6 k-points) on 16 vCPUs (AMD EPYC), summing to 2.0 min.", "Together these used 4.5 vCPU-hours.", "These runs were for 3 cuts of its faces together."]}}